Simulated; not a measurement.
{"formula": "CsOs2O6", "space_group": "Fd-3m", "property": "relaxed structure and ground state", "method": {"name": "optB86b-vdW", "program": "VASP 6.6.1", "in_general": "The crystal is relaxed with density functional theory in VASP, a plane-wave PAW code, using optB86b-vdW, a nonlocal van der Waals functional, with spin. DFT starts from a learned potential's guess (PET-MAD or PET-OMat) where that lies near the starting structure, and from the starting structure too where the guess goes far. A few collinear magnetic orders are tried wherever a moment survives, and the relaxation keeps the starting symmetry unless such an order lowers it. All this is at 0 K, for perfectly ordered crystals, without zero-point energy, spin–orbit coupling or a Hubbard U. VASP gives the energies, forces and stresses, and our own optimiser moves the atoms and the cell, with the stress corrected for the finite cutoff."}, "values": {"volume_Å3_per_atom": 14.67, "density_g_per_cm3": 7.66, "formation_energy_eV_per_atom": -1.387, "band_gap_eV": 0.0, "magnetic_order": "none"}, "structure": {"origin_choice": 2, "cell": {"a": 10.185}, "sites": [["Cs", "8a", 0.125, 0.125, 0.125], ["Os", "16d", 0.5, 0.5, 0.5], ["O", "48f", 0.4355, 0.125, 0.125]], "relaxed_in": "optB86b-vdW", "starting_structure": "a calculated one from the Materials Project", "before_relaxation": {"space_group": "Fd-3m", "origin_choice": 2, "cell": {"a": 10.191}, "sites": [["Cs", "8a", 0.125, 0.125, 0.125], ["Os", "16d", 0.5, 0.5, 0.5], ["O", "48f", 0.436, 0.125, 0.125]]}}, "notes_on_the_results": {"notes": ["Relaxed CsOs₂O₆: space group Fd-3m, 18 atoms in the primitive cell, 14.67 Å³ per atom, 7.66 g/cm³", "Neighbours: Cs has 18 O (6 at 3.16 and 12 at 3.65 Å). Os has 6 O at 1.92 Å [OsO₆ octahedron]. O has 2 Os at 1.92 Å (140° apart) and 3 Cs (1 at 3.16 and 2 at 3.65 Å). The shortest Os–Os distance is 3.60 Å.", "Formation energy: −1.387 eV per atom, from bcc Cs (space group Im-3m), hcp Os (space group P6_3/mmc) and O₂ molecules.", "Magnetism: no moments. No lower state came from starting with parallel or opposed spins.", "Band gap (optB86b-vdW): none, so it is a metal. The density of states at the Fermi level, averaged over about 0.1 eV, is 0.32 per eV per atom."]}, "run_times": {"this_calculation": ["VASP, optB86b-vdW single point, 7 runs: from 29 s (18 atoms, 4×4×4 k-mesh, light settings) to 10 min (36 atoms, 32 k-points, spin-polarised, light settings) on 32 vCPUs (AMD EPYC), summing to 20 min.", "The learned potential PET-OMat, finite-difference Hessian to precondition DFT's relaxation (18 atoms): 9 s on 4 vCPUs (AMD EPYC).", "VASP, optB86b-vdW relaxation (18 atoms, 4×4×4 k-mesh, 3 steps): 2.4 min on 32 vCPUs (AMD EPYC).", "VASP, optB86b-vdW single point with band energies (18 atoms, 6×6×6 k-mesh, bands at 32 k-points): 4.4 min on 32 vCPUs (AMD EPYC).", "Together these used 14 vCPU-hours."]}}